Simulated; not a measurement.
{"material": "amorphous La₈₈Si₁₂ oxide", "nominal_atomic_percent": {"La": 34.38, "O": 60.94, "Si": 4.69}, "how_its_cells_were_made": "The learned potential PET-MAD-S 1.6 cooled 6 melts of about 99 atoms (starting temperature 3400 to 4100 K) at 75 to 91 K/ps, with its pressure corrected to DFT's, to 45% of their starting temperature, and then to 300 K in a few ps. VASP, in r²SCAN+rVV10 without spin, then relaxed each glass's atoms and volume at 0 K. Springs kept the hot anions from pairing. So fast a quench leaves more disorder than a real glass has, and the composition may really crystallise or unmix.", "cells": 6, "density": {"method": "The volume that VASP's r²SCAN+rVV10 gave after the learned potential's quench.", "known_error": "It was 4% from the measured density (root mean square) in 45 oxide glasses and dense films.", "g_per_cm3": 5.96}, "thermal_conductivity": {"method": "Calculated by the harmonic theory of Allen and Feldman, in r²SCAN+rVV10 without spin, by our plane-wave PAW DFT code. That relaxed each cell's atoms again at its volume, to 0.003 eV/Å, and found its force constants by perturbation theory, at 500 eV and Γ. They were interpolated to 4×4×4 wavevectors, with the long-ranged forces of the Born charges. A mode's diffusivity sums its couplings to the others by the heat flux, and we gave that sum's delta function a Gaussian's standard deviation of 0.82 to 0.84 meV, which is four spacings of the lower half of the modes. The modes have Bose–Einstein statistics, and the structure is frozen at every temperature. Anharmonicity, the long free paths of sound waves, any electrons' heat and a film's interfaces are left out.", "known_error": "It usually reads low, and it failed its check on films. For about 55 bulk oxide glasses at room temperature, it gave a median 0.8 of the measured value, and 0.65 to 1.1 for eight in ten. About a quarter of those were measured as diffusivities, which we multiplied by our own heat capacities. For 19 oxide and nitride films the median was 0.8 too, but that range was 0.5 to 1.6, and it predicted the changes between one laboratory's films no better than assuming none. In–Zn and In–Ga–Zn oxides read 0.45 to 0.75, and no oxide of Hf or Zr could be checked. Other temperatures are nearly unchecked, and the cold values can be much lower still, as Si₃N₄'s was at 100 K.", "numerical_tests": "In tests on three to fourteen oxide cells each, other k-points, a higher cutoff or HSE06 moved the value at 300 K by under 2%. Twice the atoms moved Al₂O₃'s by 2%, and SiO₂'s by −1 ± 8%. VASP's force constants, with our own sum, agreed within 3% in two cells.", "cautions": ["Some of these results are doubtful; see the notes after them."], "at_300_k_w_per_m_k": 0.701, "its_standard_error_over_the_cells": 0.01, "by_cell_at_300_k_w_per_m_k": {"1": 0.723, "2": 0.731, "3": 0.703, "4": 0.694, "5": 0.694, "6": 0.658}, "thermal_diffusivity_at_300_k_mm2_per_s": 0.337, "by_temperature_w_per_m_k": {"100 K": 0.424, "150 K": 0.545, "200 K": 0.62, "250 K": 0.669, "300 K": 0.701, "400 K": 0.738, "500 K": 0.757, "600 K": 0.768}, "notes_on_the_results": {"cautions": ["In cell 4, the Bragg reflections are near or over our limit for a glass, so there may be some crystalline order.", "In cells 3 and 5, some interpolated modes away from Γ are imaginary, and are left out."]}}, "minimum_thermal_conductivity": {"method": "Cahill and Pohl's formula, for comparison, with the speeds of sound from Voigt's averages of VASP's r²SCAN+rVV10 elastic constants. For those a learned potential proposed how the ions follow a strain.", "known_error": "For about 75 oxides and nitrides, the value at 300 K was a median 1.0 times the measured one, and 0.7 to 1.6 for eight in ten. Such cells' Young's moduli average about a fifth under the measured ones, so the speeds are probably a tenth low.", "longitudinal_and_transverse_speeds_km_per_s": [4.4, 2.2], "at_300_k_w_per_m_k": 0.7, "at_high_temperature_w_per_m_k": 0.76}, "thermodynamics": {"method": "Our harmonic sums over the same r²SCAN+rVV10 modes of our DFT code, at constant volume.", "known_error": "They weren't checked against measurements. They leave out anharmonicity, expansion, the glass transition and the configurational entropy.", "heat_capacity_j_per_g_k": {"100 K": 0.18, "150 K": 0.25, "200 K": 0.296, "250 K": 0.328, "300 K": 0.349, "400 K": 0.376, "500 K": 0.391, "600 K": 0.4}, "vibrational_entropy_at_300_k_j_per_k_and_mole_of_atoms": 25.3, "zero_point_energy_mev_per_atom": 54.9}, "vibrations": {"method": "Our sums over the same harmonic r²SCAN+rVV10 modes and Allen–Feldman diffusivities of our DFT code, with the cells pooled. A participation ratio is 1 where all atoms share a mode's energy equally.", "known_error": "They weren't checked against measurements. In four cells of various glasses, VASP's wavenumbers agreed within about 5 cm⁻¹ (root mean square). So small a cell describes the lowest band poorly, and overstates a localised mode's participation ratio.", "columns": ["per cent of the modes", "their mean diffusivity in mm²/s", "per cent of the conductivity at 300 K", "their mean participation ratio at Γ", "per cent of the infrared intensity at Γ, by the Born charges of every cell"], "by_wavenumber_per_cm": {"0 to 50": [3.3, 0.752, 9.0, 0.21, 0.4], "50 to 100": [11.7, 0.485, 20.2, 0.27, 1.7], "100 to 150": [12.8, 0.409, 18.4, 0.32, 4.6], "150 to 200": [11.9, 0.299, 12.1, 0.4, 11.9], "200 to 250": [10.5, 0.24, 8.2, 0.4, 19.4], "250 to 300": [9.9, 0.271, 8.4, 0.33, 19.7], "300 to 350": [9.0, 0.274, 7.3, 0.3, 14.4], "350 to 400": [7.3, 0.249, 5.1, 0.31, 6.6], "400 to 450": [3.6, 0.281, 2.6, 0.31, 3.2], "450 to 500": [5.2, 0.317, 3.9, 0.36, 2.9], "500 to 550": [5.6, 0.277, 3.4, 0.34, 1.7], "550 to 600": [2.8, 0.166, 0.9, 0.19, 1.0], "650 to 700": [0.1, 0.001, 0.0, 0.06, 0.0], "750 to 800": [0.2, 0.023, 0.0, 0.04, 0.4], "800 to 850": [1.6, 0.017, 0.0, 0.05, 1.2], "850 to 900": [1.7, 0.068, 0.1, 0.07, 4.3], "900 to 950": [1.8, 0.082, 0.1, 0.06, 5.0], "950 to 1000": [0.8, 0.07, 0.0, 0.04, 1.6], "1000 to 1050": [0.1, 0.007, 0.0, 0.03, 0.1]}}, "dielectric_response": {"method": "Perturbation theory in r²SCAN+rVV10 by our DFT code, on a shifted 2×2×2 mesh, with the ions' part from the harmonic modes at Γ. One soft mode can dominate that part in a cell, so these are medians over every cell.", "known_error": "These weren't themselves checked against measurements. In 356 oxide cells both constants were a median 2% above those of a method in VASP, whose static constant erred by about 25% against measured oxides. That one was 1.6 to 1.8 times too high for five of nine films with much La or Zr, and only 0.4 to 0.6 of the four highest measured constants, those of Nb₂O₅, SrTa₂O₆, LaLuO₃ and a bismuth borate.", "electronic_dielectric_constant": 4.11, "static_dielectric_constant": 24.8, "mean_born_charges_e": {"La": 4.04, "O": -2.51, "Si": 3.06}}, "run_times": ["r²SCAN+rVV10 relaxation, perturbation theory with a field and Allen–Feldman sums in our DFT code, 6 runs (97 to 100 atoms): 617 to 716 s each on 16 vCPUs (AMD EPYC)."]}